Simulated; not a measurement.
{"formula": "BaPdAgSn2", "space_group": "P4/nmm", "property": "electric field gradients and quadrupole couplings", "method": {"name": "r²SCAN", "program": "our DFT code", "known_error": "In our tests on 74 crystals, 83 quadrupole couplings of various elements lay typically 10% from the measured ones, and within 25% four times in five, though small ones can be far off."}, "notes": ["The gradients are for atoms at rest. Vzz is the tensor's principal value of largest size. A coupling is the size of eQVzz/h, for the isotope's tabulated quadrupole moment Q (Stone, IAEA, INDC(NDS)-0833, 2021). A site's number counts its element's sites in the structure's order.", "Spin–orbit coupling is left out, which can move the gradients at and beside Sn. In our tests it moved some heavy elements' by next to nothing, and Bi's in Bi₂Se₃ by over half.", "The gradient at Pd is what is left of large parts that cancel. In our repeats of gradients over 0.3 × 10²¹ V/m² that passed our other checks, our DFT code's and VASP's sizes differed by over a quarter at 3 of 36 sites of Pd and 12 of 55 of Pt."], "caution": "Some of these results are doubtful; see the notes after them.", "values": {"sites": {"Ba": {"Vzz_1e21_V_per_m2": 3.75, "asymmetry": 0.0, "Vzz_axis": "along c", "isotope": "137Ba", "quadrupole_coupling_size_MHz": 21.4, "highest_NQR_line_MHz": 10.7}, "Pd": {"Vzz_1e21_V_per_m2": -1.01, "asymmetry": 0.0, "isotope": "105Pd", "quadrupole_coupling_size_MHz": 16.1, "highest_NQR_line_MHz": 4.83}, "Ag": {"Vzz_1e21_V_per_m2": 0.27, "asymmetry": 0.0}, "Sn1": {"Vzz_1e21_V_per_m2": -10.4, "asymmetry": 0.0}, "Sn2": {"Vzz_1e21_V_per_m2": 3.6, "asymmetry": 0.0}}}, "structure": {"origin_choice": 2, "cell": {"a": 4.807, "c": 11.037}, "sites": [["Ba", "2c", 0.25, 0.25, 0.2484], ["Pd", "2c", 0.25, 0.25, 0.618], ["Ag", "2a", 0.75, 0.25, 0], ["Sn", "2b", 0.75, 0.25, 0.5], ["Sn", "2c", 0.25, 0.25, 0.8634]], "relaxed_in": "r²SCAN", "starting_structure": "a calculated one from the Open Quantum Materials Database"}, "ground_state": {"method": "r²SCAN", "program": "our DFT code", "energy_above_hull_meV_per_atom": 7, "magnetic_order": "none"}, "notes_on_the_results": {"notes": ["At Pd, Ag, Sn1 and Sn2, a coarser mesh of k-points may change the gradient by up to a quarter, or by 0.04 × 10²¹ V/m² where it is small."]}, "run_times": {"this_property": ["Our DFT code, r²SCAN single point with electric field gradients, 2 runs (10 atoms): 11 s (726 k-points) and 17 s (1,568 k-points) on 16 vCPUs (AMD EPYC)."]}}